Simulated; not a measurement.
{"material": "amorphous SiO₂/largely crystalline HfO₂ with an oxide layer of Y, at 10.9×10¹⁴ cations/cm²", "family": "thinner and thicker dipole layers between amorphous silica and largely crystalline hafnia", "design": {"dopant": "Y", "codopant": null, "share": 50, "cations": 12}, "added_cations_1e14_per_cm2": {"Y": 10.88}, "method": "Learned potentials made this structure. NEP89 quenched the two films, and PET-MAD relaxed them, and then, with every mass set to 25 u, melted the middle of the stack at 5000 K, held it at 3200 K for 4.5 ps, cooled it to 1400 K in 9 ps and then to 100 K, and relaxed it. r²SCAN at 500 eV (PAW, Γ point, dipole correction) then relaxed it for up to 12 steps, towards 0.12 eV/Å. Atoms tagged 0 stayed where the potentials put them, and those tagged 2 moved as one body. The undoped stacks' and crystalline oxides' values were calculated beforehand in the DFT code, with the same PAW files. A threshold shift is the vacuum step of a blank, which is the same stack with a layer of HfO₂, less this stack's. The blank's layer has as many cations as this one. What HSE06 adds to the blank is taken from a blank with eight. No cell was tested for whether bonds still join the silica to the hafnia.", "check_against_measurements": "At this dose the method failed its check. With La, Al and Y, mean shifts from the blank were 0.37 V off, where predicting no shift gives 0.29, though the three came out in the measured order. From the stack with no layer, which wasn't the check's zero, they were 0.20 V off. The measured values were interpolated or scaled from other doses, and the other elements and quantities are unchecked at this one. Measured with Y alone, in other stacks: −0.14 V for 0.1 nm of its oxide, and −0.22 V for 0.7 nm (Zheng et al., IEEE Transactions on Electron Devices, 2022).", "limits": "There is no silicon channel, gate metal or fixed charge, and the layer was put at the interface by hand. The potentials have no explicit long-range electrostatics. PET-MAD's energies favour large dipoles more than r²SCAN's do, so it probably exaggerates differences between layers. The slab's free faces can set its gap. The melt's height is fixed by an assumed volume for each oxide, which the added thickness mostly repeats.", "note": "This is one small glass. Its step scatters from glass to glass by 0.6 to 1.2 V, depending on the layer, so only the mean of many is a prediction. A state's shares are as the DFT code divides it among the atoms, and another division would give other shares.", "zero_of_the_shifts": "The blank only adds HfO₂ to HfO₂, which should shift nothing, yet its vacuum step lies 0.41 ± 0.05 V from that of the stack with no layer, for an unknown cause. So the zero of these shifts is unsure by about that much, and those from the blank were mostly more negative than the measured ones.", "threshold_shift_of_all_cells_V": {"mean": -0.667, "standard_error": 0.079, "cells": 128, "mean_from_the_stack_with_no_layer": -0.257}, "r2SCAN": {"vacuum_step_hafnia_less_silica_eV": -0.652, "slab_gap_eV": 4.304, "highest_filled_state_shares": {"O": 0.95, "Si": 0.0, "Hf": 0.02, "Y": 0.03}, "lowest_empty_state_shares": {"O": 0.39, "Si": 0.0, "Hf": 0.61, "Y": 0.0}, "threshold_shift_V": -1.627, "largest_force_left_eV_per_angstrom": 0.116, "dopants": {"Y": {"effective_coordination_number": 5.27, "oxygen_bond_angstrom": 2.259, "share_of_its_oxygens_on_Si": 0.48, "share_of_its_oxygens_on_Hf": 0.5}}, "Si_O_Si_bridges": 39, "oxygens_on_one_Si": 18, "O_O_bonds": 0}, "structure_from_the_learned_potentials": {"cell_angstrom": [10.5, 10.5, 31.0], "elements": "O O O Si O O Si O O Si Si Si O O Si Si O Si O Si O Si Si Si O O Si O Si O O O Si Si O O Si O O Si O O Si O O O O O O O O O O Si O Si Si O O Si O O O O O O O O Si O O O O Hf Hf O O O O O O O O Hf Hf O O Hf O O O Hf O O O O Hf Hf O O O O Hf O Hf O O O Hf O Hf Hf O O O O O Hf Hf Hf O O O Hf Hf O O Hf O Hf O O O Hf O Hf O O O O Hf O Hf O O O Y O O O O Y O Y O Y O Y O O O Y O Y O Y Y O O Y Y Y O O", "tags": "011011110011110001000010000011011101011110111101000011001110011110001010212112212221211212111111112222111222212212111221122122111222221121122211111111111111111111111111111111", "positions_angstrom": [[9.99, 1.163, 5.53], [7.7, 1.1, 12.154], [0.777, 3.012, 14.672], [6.334, 0.602, 7.32], [10.226, 8.416, 9.502], [6.646, 5.935, 12.182], [7.701, 4.676, 12.084], [1.16, 9.653, 11.423], [8.33, 4.993, 8.022], [7.31, 4.896, 9.286], [0.414, 1.566, 9.328], [3.784, 7.449, 9.431], [9.148, 9.591, 11.69], [1.299, 2.595, 10.259], [10.016, 8.405, 7.91], [2.273, 7.023, 7.14], [2.165, 5.665, 6.242], [6.214, 7.005, 11.006], [5.89, 4.426, 8.606], [10.462, 2.546, 6.319], [2.137, 4.033, 8.311], [7.879, 7.685, 6.096], [4.18, 7.334, 15.348], [8.198, 4.75, 6.406], [9.816, 9.944, 7.41], [5.176, 10.099, 6.768], [4.969, 8.501, 6.99], [7.59, 0.715, 6.301], [6.626, 1.987, 13.083], [9.23, 5.047, 12.358], [8.616, 7.689, 7.534], [4.006, 3.84, 13.435], [0.166, 5.687, 11.881], [10.361, 8.699, 11.083], [2.608, 6.528, 8.665], [7.653, 4.009, 10.582], [9.007, 10.452, 6.085], [4.944, 6.224, 14.432], [3.065, 4.266, 10.906], [9.263, 0.708, 11.814], [3.579, 0.448, 10.757], [3.49, 7.952, 6.545], [0.757, 1.494, 14.223], [6.268, 8.55, 11.325], [9.652, 1.237, 10.314], [4.776, 8.791, 15.887], [8.546, 9.016, 5.333], [1.329, 5.43, 12.917], [6.987, 0.029, 8.685], [0.841, 7.789, 7.189], [8.214, 6.169, 5.563], [1.482, 3.083, 5.958], [10.376, 7.283, 11.804], [3.401, 2.135, 17.239], [6.249, 7.796, 6.252], [5.566, 3.624, 7.207], [1.814, 4.132, 9.906], [4.556, 6.694, 10.676], [1.438, 0.307, 9.136], [2.477, 4.132, 6.726], [10.492, 2.224, 7.902], [10.165, 1.284, 12.996], [1.815, 2.233, 17.632], [2.872, 8.63, 9.956], [2.223, 0.975, 13.701], [5.664, 2.043, 7.52], [4.088, 3.887, 6.579], [4.992, 8.235, 8.579], [2.298, 10.079, 10.325], [6.736, 4.058, 6.159], [0.593, 5.133, 10.373], [9.41, 3.754, 5.976], [3.584, 0.404, 23.653], [9.057, 0.49, 21.522], [2.171, 5.661, 24.138], [10.38, 0.516, 19.05], [2.456, 9.05, 22.128], [8.792, 2.163, 25.618], [8.794, 9.158, 25.619], [2.301, 5.655, 21.951], [1.056, 0.412, 23.853], [6.307, 3.913, 23.853], [0.734, 9.162, 25.665], [6.297, 5.621, 20.532], [10.088, 0.411, 25.245], [10.16, 7.258, 19.513], [2.892, 7.806, 14.463], [2.172, 9.161, 24.138], [5.237, 3.825, 20.417], [8.793, 5.663, 25.62], [5.865, 9.425, 18.407], [9.082, 3.861, 21.414], [2.766, 2.148, 21.882], [4.769, 6.496, 19.499], [7.664, 5.689, 22.004], [7.747, 0.504, 19.996], [3.506, 7.334, 21.518], [6.262, 2.148, 19.729], [8.835, 7.406, 23.661], [3.542, 9.159, 25.611], [8.836, 0.407, 23.662], [0.734, 2.162, 25.666], [0.926, 9.158, 19.224], [2.289, 0.124, 20.01], [1.026, 5.631, 19.864], [6.308, 0.414, 23.853], [3.582, 3.908, 23.655], [1.054, 3.911, 23.85], [4.835, 7.411, 25.24], [10.125, 5.703, 21.556], [7.424, 9.162, 24.146], [2.17, 2.162, 24.138], [5.305, 0.727, 20.755], [5.982, 2.162, 25.666], [4.892, 5.791, 21.962], [10.241, 2.108, 21.527], [10.128, 9.246, 21.153], [4.835, 0.41, 25.238], [10.088, 3.911, 25.244], [9.703, 0.445, 17.102], [10.302, 8.948, 17.548], [1.057, 7.411, 23.852], [6.309, 7.413, 23.855], [3.639, 4.063, 21.613], [4.835, 3.911, 25.239], [5.982, 5.661, 25.667], [2.277, 7.533, 19.877], [6.494, 9.431, 20.28], [4.732, 8.851, 21.025], [7.422, 2.162, 24.145], [3.54, 2.16, 25.609], [3.542, 5.663, 25.61], [0.735, 5.66, 25.665], [10.088, 7.41, 25.244], [2.292, 9.279, 17.636], [9.078, 7.456, 21.405], [3.584, 7.407, 23.654], [7.677, 2.247, 21.947], [7.674, 9.163, 22.009], [8.833, 3.91, 23.662], [7.423, 5.662, 24.147], [5.982, 9.164, 25.666], [3.519, 0.182, 21.52], [3.596, 3.518, 16.348], [3.878, 0.86, 16.376], [4.304, 2.348, 18.585], [3.944, 4.817, 18.157], [9.535, 2.471, 16.946], [7.502, 7.449, 19.933], [5.379, 1.711, 12.09], [1.652, 5.391, 17.979], [6.115, 0.207, 16.516], [6.846, 1.898, 17.877], [3.235, 2.302, 12.169], [7.13, 3.58, 13.148], [8.808, 7.503, 17.764], [7.627, 4.021, 19.854], [5.348, 4.087, 15.116], [8.103, 9.916, 16.624], [10.325, 3.96, 19.686], [0.448, 0.393, 15.441], [0.65, 3.983, 16.589], [2.539, 4.121, 19.972], [4.035, 8.219, 18.229], [6.33, 1.713, 14.635], [8.02, 3.871, 17.647], [3.408, 5.737, 12.743], [7.09, 6.444, 9.763], [3.872, 6.59, 16.772], [2.534, 9.818, 15.492], [1.281, 2.144, 19.831], [5.958, 0.021, 10.603], [9.267, 5.546, 17.01], [6.078, 4.669, 17.117]]}, "structure_after_r2SCAN": {"cell_angstrom": [10.5, 10.5, 31.0], "elements": "O O O Si O O Si O O Si Si Si O O Si Si O Si O Si O Si Si Si O O Si O Si O O O Si Si O O Si O O Si O O Si O O O O O O O O O O Si O Si Si O O Si O O O O O O O O Si O O O O Hf Hf O O O O O O O O Hf Hf O O Hf O O O Hf O O O O Hf Hf O O O O Hf O Hf O O O Hf O Hf Hf O O O O O Hf Hf Hf O O O Hf Hf O O Hf O Hf O O O Hf O Hf O O O O Hf O Hf O O O Y O O O O Y O Y O Y O Y O O O Y O Y O Y Y O O Y Y Y O O", "tags": "011011110011110001000010000011011101011110111101000011001110011110001010212112212221211212111111112222111222212212111221122122111222221121122211111111111111111111111111111111", "positions_angstrom": [[9.99, 1.163, 5.53], [7.736, 1.061, 12.041], [1.234, 2.805, 14.258], [6.334, 0.602, 7.32], [10.239, 8.354, 9.491], [6.789, 5.958, 12.116], [7.809, 4.69, 12.038], [1.162, 9.636, 11.368], [8.33, 4.993, 8.022], [7.31, 4.896, 9.286], [0.438, 1.526, 9.294], [3.799, 7.432, 9.432], [9.153, 9.504, 11.652], [1.284, 2.565, 10.241], [10.016, 8.405, 7.91], [2.273, 7.023, 7.14], [2.165, 5.665, 6.242], [6.257, 7.013, 10.978], [5.89, 4.426, 8.606], [10.462, 2.546, 6.319], [2.137, 4.033, 8.311], [7.879, 7.685, 6.096], [4.413, 7.212, 15.11], [8.198, 4.75, 6.406], [9.816, 9.944, 7.41], [5.176, 10.099, 6.768], [4.969, 8.501, 6.99], [7.59, 0.715, 6.301], [6.692, 1.977, 12.94], [9.325, 5.018, 12.392], [8.616, 7.689, 7.534], [4.168, 3.837, 13.334], [0.255, 5.655, 11.902], [10.394, 8.645, 11.064], [2.608, 6.528, 8.665], [7.755, 4.018, 10.546], [9.007, 10.452, 6.085], [5.254, 6.158, 14.228], [3.089, 4.231, 10.87], [9.28, 0.619, 11.718], [3.593, 0.461, 10.702], [3.49, 7.952, 6.545], [0.934, 1.268, 13.964], [6.268, 8.552, 11.312], [9.664, 1.135, 10.221], [4.901, 8.708, 15.57], [8.546, 9.016, 5.333], [1.415, 5.383, 12.932], [6.987, 0.029, 8.685], [0.841, 7.789, 7.189], [8.214, 6.169, 5.563], [1.482, 3.083, 5.958], [10.478, 7.253, 11.819], [3.576, 1.946, 16.891], [6.249, 7.796, 6.252], [5.566, 3.624, 7.207], [1.822, 4.093, 9.904], [4.6, 6.669, 10.656], [1.479, 0.283, 9.086], [2.477, 4.132, 6.726], [10.492, 2.224, 7.902], [10.205, 1.199, 12.871], [1.997, 2.111, 17.266], [2.904, 8.61, 9.982], [2.329, 0.634, 13.388], [5.664, 2.043, 7.52], [4.088, 3.887, 6.579], [4.992, 8.235, 8.579], [2.322, 10.071, 10.302], [6.736, 4.058, 6.159], [0.629, 5.113, 10.381], [9.41, 3.754, 5.976], [3.788, 0.2, 23.215], [9.278, 0.291, 21.054], [2.375, 5.457, 23.7], [10.473, 0.38, 18.754], [2.664, 8.849, 21.697], [8.996, 1.958, 25.18], [8.998, 8.954, 25.181], [2.486, 5.459, 21.519], [1.26, 0.207, 23.415], [6.511, 3.708, 23.415], [0.938, 8.958, 25.227], [6.454, 5.43, 20.125], [10.292, 0.206, 24.807], [10.273, 7.041, 19.085], [3.1, 7.547, 14.181], [2.376, 8.957, 23.7], [5.37, 3.646, 19.963], [8.997, 5.458, 25.182], [6.11, 9.208, 18.002], [9.265, 3.671, 21.013], [2.941, 1.953, 21.439], [4.83, 6.324, 19.214], [7.846, 5.505, 21.576], [7.927, 0.273, 19.581], [3.685, 7.118, 21.086], [6.471, 1.964, 19.394], [9.039, 7.201, 23.222], [3.746, 8.955, 25.173], [9.04, 0.202, 23.224], [0.937, 1.958, 25.228], [1.023, 8.966, 18.844], [2.44, -0.074, 19.571], [1.172, 5.457, 19.442], [6.512, 0.209, 23.414], [3.786, 3.704, 23.217], [1.258, 3.707, 23.412], [5.039, 7.207, 24.802], [10.314, 5.502, 21.148], [7.628, 8.958, 23.708], [2.374, 1.958, 23.699], [5.528, 0.524, 20.428], [6.185, 1.957, 25.228], [5.09, 5.575, 21.583], [10.422, 1.94, 21.138], [10.31, 9.017, 20.76], [5.039, 0.206, 24.8], [10.292, 3.706, 24.806], [9.759, 0.34, 16.777], [10.306, 8.846, 17.229], [1.261, 7.206, 23.414], [6.512, 7.208, 23.416], [3.804, 3.864, 21.186], [5.039, 3.707, 24.801], [6.186, 5.456, 25.229], [2.362, 7.342, 19.494], [6.662, 9.241, 19.894], [4.798, 8.684, 20.4], [7.626, 1.958, 23.706], [3.744, 1.955, 25.17], [3.746, 5.458, 25.172], [0.939, 5.456, 25.226], [10.291, 7.206, 24.806], [2.366, 9.023, 17.255], [9.233, 7.234, 20.986], [3.788, 7.203, 23.215], [7.844, 2.041, 21.492], [7.855, 8.935, 21.573], [9.036, 3.705, 23.224], [7.627, 5.458, 23.708], [6.186, 8.959, 25.228], [3.681, -0.013, 21.072], [3.86, 3.353, 16.068], [3.964, 0.675, 15.984], [4.528, 2.013, 18.216], [4.096, 4.657, 17.852], [9.761, 2.368, 16.471], [7.632, 7.226, 19.514], [5.432, 1.743, 11.965], [1.83, 5.215, 17.568], [6.232, 0.11, 16.224], [7.159, 1.732, 17.564], [3.273, 2.314, 12.182], [7.219, 3.561, 13.049], [8.898, 7.297, 17.344], [7.787, 3.826, 19.524], [5.605, 4.057, 14.942], [8.22, 9.89, 16.073], [10.437, 3.779, 19.226], [0.603, 0.236, 15.206], [0.866, 3.874, 16.131], [2.677, 3.929, 19.56], [4.174, 8.126, 17.976], [6.416, 1.702, 14.484], [8.311, 3.71, 17.374], [3.504, 5.721, 12.68], [7.085, 6.456, 9.705], [4.106, 6.47, 16.525], [2.662, 9.593, 15.159], [1.441, 1.966, 19.431], [5.902, 0.004, 10.555], [9.471, 5.387, 16.597], [6.318, 4.569, 16.98]]}, "run_times": ["melt and quench of 2 cells with the learned potential PET-MAD, 64 runs (174 atoms): 2,222 to 5,512 s each on 4 vCPUs (AMD EPYC, Intel Xeon).", "r²SCAN relaxation, 128 runs (174 atoms): 111 to 937 s each on 16 vCPUs (AMD EPYC, Intel Xeon).", "HSE06 single point, 4 runs (174 atoms): 446 to 554 s each on 16 vCPUs (AMD EPYC)."]}